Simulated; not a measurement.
{"series": "Core levels of the products of the adsorption of the disubstituted silanes, SiH2X2, on bare Ru(0001)", "what_changes": "the group X", "about": "These values are gathered from the members' own records, and the series may have further members that aren't given here. A pair of members is compared in the methods that have both. The methods disagree on it if two put it in opposite orders, each by more than any stated margin, and it's otherwise too close to tell if one is within that margin. Signs are counted likewise. A percentage is null where the mean size is within the margin. Agreement between methods doesn't show that they're right.", "quantities": [{"quantity": "Si 2p3/2 binding energy from the Fermi level, in eV", "methods_and_checks": ["Plane-wave PAW DFT in VASP 6.6.1, as the difference of total energies with and without a core hole, corrected on a surface for the hole's periodic images. Each functional takes the same structure, which r²SCAN+rVV10 in our DFT code relaxed, mostly from a learned potential's proposal. Each element's binding energies are tied to one measured line, so the functionals' agreement on their size shows little, and it's their changes between members that test them. The runs have a frozen core, and on our test molecules r²SCAN's 2p shifts of Al, Si, P and S were on average 6 to 7% larger than all-electron PySCF's, by up to 0.6 eV, and some metals' were off by as large a share or more. A small shift whose initial- and final-state parts nearly cancel can be off by a larger one. A member with unlike atoms of an element gives the sort that its note names. Unless the quantity names an element, that atom can be of another element from one member to the next, as the one that binds comes first. Outside metals each face has its own zero, its vacuum level, so a change of binding energy between faces includes that of their potentials, and spectra wouldn't show it as it stands. Members can differ in their site and coverage, and their own records have the known errors."], "members": [{"member": "SiH2Cl2", "note": "2p3/2 of Si in Cl2Si, bonded to 2 Cl, and to 3 Ru of the surface; its sort is unchecked against measurements", "r²SCAN": 100.2, "RPBE": 100.2, "PBEsol": 100.27}, {"member": "SiH2I2", "note": "2p3/2 of Si, bonded to 3 Ru of the surface; its sort is unchecked against measurements", "r²SCAN": 98.42, "RPBE": 98.54, "PBEsol": 98.71}, {"member": "SiH2(NMe2)2", "note": "2p3/2 of Si in C4H13N2Si, bonded to 2 N and H, and to 2 Ru of the surface; its sort is unchecked against measurements", "r²SCAN": 100.09, "RPBE": 100.11, "PBEsol": 100.11}, {"member": "SiH2(NEt2)2", "note": "2p3/2 of Si in C8H20N2Si, bonded to 2 N, and to 2 Ru of the surface; its sort is unchecked against measurements", "r²SCAN": 100.26, "RPBE": 100.27, "PBEsol": 100.28}, {"member": "SiH2(NHtBu)2", "note": "2p3/2 of Si in C8H21N2Si, bonded to 2 N and H, and to 2 Ru of the surface; its sort is unchecked against measurements", "r²SCAN": 100.18, "RPBE": 100.19, "PBEsol": 100.2}], "agreement": {"margin": 0.1, "all methods": {"on_each_member's_sign": {"agree": 5, "disagree": 0}, "on_each_pair's_order": {"agree": 5, "disagree": 0, "too_close_to_tell": 5}}, "RPBE against r²SCAN": {"on_each_member's_sign": {"agree": 5, "disagree": 0}, "on_each_pair's_order": {"agree": 5, "disagree": 0, "too_close_to_tell": 5}, "mean_difference": 0.032, "mean_absolute_difference_as_percent_of_the_mean_size": 0.0, "mean_absolute_difference_in_changes_between_members_as_percent_of_their_mean_size": 6.6}, "PBEsol against r²SCAN": {"on_each_member's_sign": {"agree": 5, "disagree": 0}, "on_each_pair's_order": {"agree": 6, "disagree": 0, "too_close_to_tell": 4}, "mean_difference": 0.084, "mean_absolute_difference_as_percent_of_the_mean_size": 0.1, "mean_absolute_difference_in_changes_between_members_as_percent_of_their_mean_size": 15.6}}}, {"quantity": "shift of the named atom's line from the free molecule's, in eV", "methods_and_checks": ["Plane-wave PAW DFT in VASP 6.6.1, as the difference of total energies with and without a core hole, corrected on a surface for the hole's periodic images. Each functional takes the same structure, which r²SCAN+rVV10 in our DFT code relaxed, mostly from a learned potential's proposal. Each element's binding energies are tied to one measured line, so the functionals' agreement on their size shows little, and it's their changes between members that test them. The runs have a frozen core, and on our test molecules r²SCAN's 2p shifts of Al, Si, P and S were on average 6 to 7% larger than all-electron PySCF's, by up to 0.6 eV, and some metals' were off by as large a share or more. A small shift whose initial- and final-state parts nearly cancel can be off by a larger one. A member with unlike atoms of an element gives the sort that its note names. Unless the quantity names an element, that atom can be of another element from one member to the next, as the one that binds comes first. Outside metals each face has its own zero, its vacuum level, so a change of binding energy between faces includes that of their potentials, and spectra wouldn't show it as it stands. Members can differ in their site and coverage, and their own records have the known errors."], "members": [{"member": "SiH2Cl2", "note": "2p3/2 of Si in Cl2Si, bonded to 2 Cl, and to 3 Ru of the surface; counted from free SiH2Cl2's Si bonded to 2 H and 2 Cl; its sort is unchecked against measurements", "r²SCAN": -3.6, "RPBE": -3.62, "PBEsol": -3.29}, {"member": "SiH2I2", "note": "2p3/2 of Si, bonded to 3 Ru of the surface; counted from free SiH2I2's Si bonded to 2 H and 2 I; its sort is unchecked against measurements", "r²SCAN": -4.55, "RPBE": -4.44, "PBEsol": -4.08}, {"member": "SiH2(NMe2)2", "note": "2p3/2 of Si in C4H13N2Si, bonded to 2 N and H, and to 2 Ru of the surface; counted from free SiH2(NMe2)2's Si bonded to 2 H and 2 N; its sort is unchecked against measurements", "r²SCAN": -1.21, "RPBE": -1.29, "PBEsol": -1.0}, {"member": "SiH2(NEt2)2", "note": "2p3/2 of Si in C8H20N2Si, bonded to 2 N, and to 2 Ru of the surface; counted from free SiH2(NEt2)2's Si bonded to 2 H and 2 N; its sort is unchecked against measurements", "r²SCAN": -0.81, "RPBE": -0.89, "PBEsol": -0.6}, {"member": "SiH2(NHtBu)2", "note": "2p3/2 of Si in C8H21N2Si, bonded to 2 N and H, and to 2 Ru of the surface; counted from free SiH2(NHtBu)2's Si bonded to 2 H and 2 N; its sort is unchecked against measurements", "r²SCAN": -1.05, "RPBE": -1.11, "PBEsol": -0.84}], "agreement": {"margin": 0.1, "all methods": {"on_each_member's_sign": {"agree": 5, "disagree": 0}, "on_each_pair's_order": {"agree": 10, "disagree": 0}}, "RPBE against r²SCAN": {"on_each_member's_sign": {"agree": 5, "disagree": 0}, "on_each_pair's_order": {"agree": 10, "disagree": 0}, "mean_difference": -0.026, "mean_absolute_difference_as_percent_of_the_mean_size": 3.1, "mean_absolute_difference_in_changes_between_members_as_percent_of_their_mean_size": 4.4}, "PBEsol against r²SCAN": {"on_each_member's_sign": {"agree": 5, "disagree": 0}, "on_each_pair's_order": {"agree": 10, "disagree": 0}, "mean_difference": 0.282, "mean_absolute_difference_as_percent_of_the_mean_size": 12.6, "mean_absolute_difference_in_changes_between_members_as_percent_of_their_mean_size": 6.2}}}, {"quantity": "shift from the substrate's own line, of a surface atom that the species has changed, in eV", "methods_and_checks": ["Plane-wave PAW DFT in VASP 6.6.1, as the difference of total energies with and without a core hole, corrected on a surface for the hole's periodic images. Each functional takes the same structure, which r²SCAN+rVV10 in our DFT code relaxed, mostly from a learned potential's proposal. Each element's binding energies are tied to one measured line, so the functionals' agreement on their size shows little, and it's their changes between members that test them. The runs have a frozen core, and on our test molecules r²SCAN's 2p shifts of Al, Si, P and S were on average 6 to 7% larger than all-electron PySCF's, by up to 0.6 eV, and some metals' were off by as large a share or more. A small shift whose initial- and final-state parts nearly cancel can be off by a larger one. A member with unlike atoms of an element gives the sort that its note names. Unless the quantity names an element, that atom can be of another element from one member to the next, as the one that binds comes first. Outside metals each face has its own zero, its vacuum level, so a change of binding energy between faces includes that of their potentials, and spectra wouldn't show it as it stands. Members can differ in their site and coverage, and their own records have the known errors."], "members": [{"member": "SiH2Cl2", "note": "3d5/2 of surface Ru bonded to H and 9 Ru, and to Si of the species; its sort is unchecked against measurements", "r²SCAN": -0.35, "RPBE": -0.34, "PBEsol": -0.36}, {"member": "SiH2I2", "note": "3d5/2 of surface Ru bonded to H and 9 Ru, and to Si of the species; its sort is unchecked against measurements", "r²SCAN": -0.3, "RPBE": -0.3, "PBEsol": -0.32}, {"member": "SiH2(NMe2)2", "note": "3d5/2 of surface Ru bonded to 9 Ru, and to N of the species; its sort is unchecked against measurements", "r²SCAN": -0.15, "RPBE": -0.15, "PBEsol": -0.12}, {"member": "SiH2(NEt2)2", "note": "3d5/2 of surface Ru bonded to 9 Ru, and to N of the species; its sort is unchecked against measurements", "r²SCAN": -0.19, "RPBE": -0.18, "PBEsol": -0.16}, {"member": "SiH2(NHtBu)2", "note": "3d5/2 of surface Ru bonded to 9 Ru, and to N of the species; its sort is unchecked against measurements", "r²SCAN": -0.19, "RPBE": -0.18, "PBEsol": -0.16}], "agreement": {"margin": 0.1, "all methods": {"on_each_member's_sign": {"agree": 5, "disagree": 0}, "on_each_pair's_order": {"agree": 6, "disagree": 0, "too_close_to_tell": 4}}, "RPBE against r²SCAN": {"on_each_member's_sign": {"agree": 5, "disagree": 0}, "on_each_pair's_order": {"agree": 6, "disagree": 0, "too_close_to_tell": 4}, "mean_difference": 0.006, "mean_absolute_difference_as_percent_of_the_mean_size": 2.5, "mean_absolute_difference_in_changes_between_members_as_percent_of_their_mean_size": 5.9}, "PBEsol against r²SCAN": {"on_each_member's_sign": {"agree": 5, "disagree": 0}, "on_each_pair's_order": {"agree": 6, "disagree": 0, "too_close_to_tell": 4}, "mean_difference": 0.012, "mean_absolute_difference_as_percent_of_the_mean_size": 10.2, "mean_absolute_difference_in_changes_between_members_as_percent_of_their_mean_size": 27.5}}}, {"quantity": "N 1s binding energy from the Fermi level, in eV", "methods_and_checks": ["Plane-wave PAW DFT in VASP 6.6.1, as the difference of total energies with and without a core hole, corrected on a surface for the hole's periodic images. Each functional takes the same structure, which r²SCAN+rVV10 in our DFT code relaxed, mostly from a learned potential's proposal. Each element's binding energies are tied to one measured line, so the functionals' agreement on their size shows little, and it's their changes between members that test them. The runs have a frozen core, and on our test molecules r²SCAN's 2p shifts of Al, Si, P and S were on average 6 to 7% larger than all-electron PySCF's, by up to 0.6 eV, and some metals' were off by as large a share or more. A small shift whose initial- and final-state parts nearly cancel can be off by a larger one. A member with unlike atoms of an element gives the sort that its note names. Unless the quantity names an element, that atom can be of another element from one member to the next, as the one that binds comes first. Outside metals each face has its own zero, its vacuum level, so a change of binding energy between faces includes that of their potentials, and spectra wouldn't show it as it stands. Members can differ in their site and coverage, and their own records have the known errors."], "members": [{"member": "SiH2(NMe2)2", "note": "1s of N in C4H13N2Si, bonded to 2 C and Si, and to Ru of the surface; its sort is unchecked against measurements", "r²SCAN": 398.87, "RPBE": 398.91, "PBEsol": 399.02}, {"member": "SiH2(NEt2)2", "note": "1s of N in C8H20N2Si, bonded to 2 C and Si, and to Ru of the surface; its sort is unchecked against measurements", "r²SCAN": 398.8, "RPBE": 398.83, "PBEsol": 398.96}, {"member": "SiH2(NHtBu)2", "note": "1s of N in C8H21N2Si, bonded to H, C and Si, and to Ru of the surface; its sort is unchecked against measurements", "r²SCAN": 398.48, "RPBE": 398.51, "PBEsol": 398.58}], "agreement": {"margin": 0.1, "all methods": {"on_each_member's_sign": {"agree": 3, "disagree": 0}, "on_each_pair's_order": {"agree": 2, "disagree": 0, "too_close_to_tell": 1}}, "RPBE against r²SCAN": {"on_each_member's_sign": {"agree": 3, "disagree": 0}, "on_each_pair's_order": {"agree": 2, "disagree": 0, "too_close_to_tell": 1}, "mean_difference": 0.0333, "mean_absolute_difference_as_percent_of_the_mean_size": 0.0, "mean_absolute_difference_in_changes_between_members_as_percent_of_their_mean_size": 2.6}, "PBEsol against r²SCAN": {"on_each_member's_sign": {"agree": 3, "disagree": 0}, "on_each_pair's_order": {"agree": 2, "disagree": 0, "too_close_to_tell": 1}, "mean_difference": 0.137, "mean_absolute_difference_as_percent_of_the_mean_size": 0.0, "mean_absolute_difference_in_changes_between_members_as_percent_of_their_mean_size": 15.4}}}, {"quantity": "C 1s binding energy from the Fermi level, in eV", "methods_and_checks": ["Plane-wave PAW DFT in VASP 6.6.1, as the difference of total energies with and without a core hole, corrected on a surface for the hole's periodic images. Each functional takes the same structure, which r²SCAN+rVV10 in our DFT code relaxed, mostly from a learned potential's proposal. Each element's binding energies are tied to one measured line, so the functionals' agreement on their size shows little, and it's their changes between members that test them. The runs have a frozen core, and on our test molecules r²SCAN's 2p shifts of Al, Si, P and S were on average 6 to 7% larger than all-electron PySCF's, by up to 0.6 eV, and some metals' were off by as large a share or more. A small shift whose initial- and final-state parts nearly cancel can be off by a larger one. A member with unlike atoms of an element gives the sort that its note names. Unless the quantity names an element, that atom can be of another element from one member to the next, as the one that binds comes first. Outside metals each face has its own zero, its vacuum level, so a change of binding energy between faces includes that of their potentials, and spectra wouldn't show it as it stands. Members can differ in their site and coverage, and their own records have the known errors."], "members": [{"member": "SiH2(NMe2)2", "note": "1s of C in C4H13N2Si, bonded to 3 H and N; its own record has a doubt; its sort is unchecked against measurements. With a hole in every cell the work function is under 2 eV, so the species probably draws too many electrons.", "r²SCAN": 285.71, "RPBE": 285.72, "PBEsol": 285.62}, {"member": "SiH2(NEt2)2", "note": "1s of C in C8H20N2Si, bonded to 2 H, N and C; its sort is unchecked against measurements", "r²SCAN": 285.21, "RPBE": 285.19, "PBEsol": 285.15}, {"member": "SiH2(NHtBu)2", "note": "1s of C in C8H21N2Si, bonded to N and 3 C; the mean of 1 at 286.01 and 1 at 286.05 in r²SCAN; its own record has a doubt; its sort is unchecked against measurements", "r²SCAN": 286.03, "RPBE": 286.03, "PBEsol": 286.05}], "agreement": {"margin": 0.1, "all methods": {"on_each_member's_sign": {"agree": 3, "disagree": 0}, "on_each_pair's_order": {"agree": 3, "disagree": 0}}, "RPBE against r²SCAN": {"on_each_member's_sign": {"agree": 3, "disagree": 0}, "on_each_pair's_order": {"agree": 3, "disagree": 0}, "mean_difference": -0.00333, "mean_absolute_difference_as_percent_of_the_mean_size": 0.0, "mean_absolute_difference_in_changes_between_members_as_percent_of_their_mean_size": 3.7}, "PBEsol against r²SCAN": {"on_each_member's_sign": {"agree": 3, "disagree": 0}, "on_each_pair's_order": {"agree": 3, "disagree": 0}, "mean_difference": -0.0433, "mean_absolute_difference_as_percent_of_the_mean_size": 0.0, "mean_absolute_difference_in_changes_between_members_as_percent_of_their_mean_size": 13.4}}}]}